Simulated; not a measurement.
{"formula": "LiSrBO3", "space_group": "P2_1/c", "property": "relaxed structure and ground state", "method": {"name": "r²SCAN", "program": "ABINIT 10.8.3", "in_general": "The crystal is relaxed with density functional theory in ABINIT, a plane-wave PAW code, using r²SCAN, a meta-GGA functional, with spin. DFT starts from a learned potential's guess (PET-MAD or PET-OMat) where that lies near the starting structure, and from the starting structure too where the guess goes far. A few collinear magnetic orders are tried wherever a moment survives, and the relaxation keeps the starting symmetry unless such an order lowers it. All this is at 0 K, for perfectly ordered crystals, without zero-point energy, spin–orbit coupling, a Hubbard U or long-range dispersion forces. ABINIT's PAW files are the JTH set, which was made with PBE.", "caveats": ["With this program's PAW files, the formation energies of some oxides, nitrides and fluorides lay 0.04 to 0.07 eV per atom from another program's in tests."]}, "values": {"volume_Å3_per_atom": 11.72, "density_g_per_cm3": 3.62, "formation_energy_eV_per_atom": -2.847, "band_gap_eV": 5.16, "least_direct_gap_eV": 5.4, "magnetic_order": "none"}, "structure": {"cell": {"a": 6.494, "b": 6.69, "c": 7.705, "beta": 122.87}, "sites": [["Li", "4e", 0.0914, 0.0924, 0.1932], ["Sr", "4e", 0.3351, 0.6229, 0.1338], ["B", "4e", 0.2369, 0.1339, 0.9258], ["O", "4e", 0.0601, 0.1104, 0.7166], ["O", "4e", 0.2572, 0.5103, 0.5624], ["O", "4e", 0.3862, 0.2006, 0.4929]], "relaxed_in": "r²SCAN", "starting_structure": "a measured one from the Crystallography Open Database", "before_relaxation": {"space_group": "P2_1/c", "cell": {"a": 6.48, "b": 6.68, "c": 7.702, "beta": 123.11}, "sites": [["Li", "4e", 0.0928, 0.0914, 0.193], ["Sr", "4e", 0.3344, 0.6238, 0.1324], ["B", "4e", 0.2384, 0.1326, 0.927], ["O", "4e", 0.0618, 0.1105, 0.7178], ["O", "4e", 0.2596, 0.5103, 0.5633], ["O", "4e", 0.3867, 0.2007, 0.494]]}}, "measured": ["Measured at an unlisted temperature: a = 6.480 Å, b = 6.680 Å, c = 7.702 Å and β = 123.11° (Cheng et al., Chemistry of Materials 13, 1841, 2001; COD 4001744). The relaxed volume is 0.7% larger. In the measured cell, the relaxed fractional coordinates put every atom within 0.02 Å of its measured place."], "notes_on_the_results": {"notes": ["Relaxed LiSrBO₃: space group P2_1/c, 24 atoms in the primitive cell, 11.72 Å³ per atom, 3.62 g/cm³", "Neighbours: Li has 5 O at 1.96 to 2.17 Å. Sr has 7 O at 2.51 to 2.70 Å. B has 3 O (1 at 1.37, 1 at 1.38 and 1 at 1.39 Å). O1 has 1 B at 1.39 Å, 2 Li at 2.01 and 2.02 Å and 2 Sr at 2.52 and 2.70 Å. O2 has 1 B at 1.38 Å, 2 Li at 1.96 and 2.11 Å and 2 Sr at 2.51 and 2.56 Å. O3 has 1 B at 1.37 Å, 1 Li at 2.17 Å and 3 Sr (1 at 2.52, 1 at 2.53 and 1 at 2.70 Å). The shortest Li–B distance is 2.36 Å, Li–Li 2.82 Å, Sr–B 3.00 Å, Li–Sr 3.17 Å and Sr–Sr 3.85 Å.", "Formation energy: −2.847 eV per atom, from bcc Li (space group Im-3m), fcc Sr (space group Fm-3m, ferromagnetic in r²SCAN, unlike the real metal; the moments lower it by about 8 meV per atom), α-rhombohedral B (space group R-3m) and O₂ molecules.", "Magnetism: no moments survive from a start with parallel spins.", "Band gap (r²SCAN): 5.16 eV, indirect, from the zone-boundary point k = (0.5, 0, 0) to Γ. The least direct gap is 5.40 eV, at a point near k = (0.02, 0, 0.06). Here k is in the reciprocal axes of the conventional cell."]}, "run_times": {"this_calculation": ["The learned potential PET-MAD, first guess at the structure, which DFT may not use (24 atoms): 10 s on 4 vCPUs (Intel Xeon).", "ABINIT, r²SCAN single point, 2 runs (24 atoms): 6.0 min (72 k-points) and 7.0 min (3×3×3 k-mesh, spin-polarised, light settings) on 16 vCPUs (AMD EPYC).", "The learned potential PET-OMat, finite-difference Hessian to precondition DFT's relaxation (24 atoms): 12 s on 4 vCPUs (AMD EPYC).", "ABINIT, r²SCAN relaxation (24 atoms, 3×3×3 k-mesh, 3 steps): 7.8 min on 16 vCPUs (AMD EPYC).", "ABINIT, r²SCAN single point with band energies (24 atoms, 36 k-points, bands at 109 k-points): 6.6 min on 16 vCPUs (AMD EPYC).", "Together these used 7.3 vCPU-hours."]}}